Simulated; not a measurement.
{"title": "Electromigration: the electrons' wind on Ni as it jumps into a vacancy of Ni2Al3", "method": "Plane-wave PAW DFT, at 570 eV with a Fermi–Dirac smearing of 0.1 eV and no spin–orbit coupling, in a cell of 135 sites at the cold lattice. r²SCAN relaxed this named jump's ends, from shaken starts, and its path, by a nudged elastic band of five images that also tried three routes to the side, and searched its start and top for lower electronic states. Other routes through the crystal weren't searched here. On a spline through that band, and with no further relaxation, 19 images gave self-consistent Hamiltonians on 4×4×4 k-points, which the program projected on s, p and d orbitals on 2×2×2. The highest energy is that of a parabola through the top three. The wind is from our own script, and not from that program. It sets each Hamiltonian into the infinite crystal, solves for the scattered waves at the Fermi level (broadened by 0.06 eV) to all orders, fills them as a current would with one relaxation time for all, and sums their work on the atom and its yielding neighbours. Between images it interpolates the Hamiltonians by a cubic, and takes more points of that wherever the force peaks. PBEsol, RPBE and LAK take the same path, scaled to each one's own volume of the crystal, and start from the same spin state. This is a jump in the bulk, whereas atoms in a thin line mostly move along its boundaries and faces. LAK's energies aren't given.", "our tests": "From cells of 64 sites to ones of 108 or 125, r²SCAN's K changed by 1 to 11% for the own atoms of Al, Cu and Mo, by 9 µΩ·cm (over half of a value near zero) for Rh's, and by 40% for Ni in NiAl. From about 100 sites to twice as many, it changed by 7% for that jump and by 4% for one of Al in CuAl2. Twice as many images changed it by 2% or less for Mn in Cu and Nb in Al3Nb, by 3 and 12 µΩ·cm (17% and nearly all, of values near zero) for Ir in IrAl and Rh in RhSi, and by 6 to 48% for Co in Cu, Rh, Ir, W and Co2Si, whose electronic state seems to switch on the way. A band of 11 images changed it by at most 5% in five crooked jumps, and twice the broadening raised Mo's by 11%. On unrelaxed jumps in PBEsol, a rough second route through the program's own linear response gave the force at the top within about 15% in Cu and Al and 35% in Mo. The single relaxation time is untested, and matters most where electrons and holes nearly cancel.", "lab check": "This method missed its lab check. Against 14 firmly measured effective charges times resistivities, nearly all in noble or simple metals, the main method had the wrong sign in 1 (sodium, whose cold cell distorted), and erred by a factor of 1.7 on average, with a wrong sign counted as tenfold. Against 14 less certain ones it had the wrong sign in 4, and the factor was 3.3. In transition metals its sign was wrong in 3 of 4. Most measurements include the direct force, and laboratories differ severalfold. We found none for Ru, Mo, Rh, Ir, W or a compound.", "host": {"formula": "Ni2Al3", "structure": "D513", "space group": "P-3m1 (164)", "a, b and c in r²SCAN, Å": [4.006, 4.006, 4.866]}, "jump": {"sites": "from the Ni site to another", "length, Å": 4.01, "in units of a, b and c": [1.0, 1.0, 0.0], "its path, in r²SCAN": "With its copies this jump leads only within layers. The path bends 1.8 Å off the straight line. It passes through a well 1.5 eV deep, and so is really more than one hop."}, "result": {"about": "K is the current's work over the whole jump, divided by the jump's length, the charge e and the current density. It's negative where the atom is pushed along the electrons' flow, towards the anode, and K over the metal's resistivity is the wind's part of this jump's effective charge Z*. The field's direct force isn't in it. An element's measured Z* combines all the jumps that carry it through the crystal, and a solute's also has the flow of vacancies around it.", "the wind's coefficient K, in µΩ·cm, for a current along the jump": {"r²SCAN": -356, "PBEsol": -327, "RPBE": -326, "LAK": -389}, "K with the Fermi level 0.05 eV lower and higher, in r²SCAN": [-380, -339], "direction": "As calculated, with the current along the jump, the wind pushes it along the electrons' flow in each method, and their range is 18% of their mean. K's real sign may be the opposite, since this method often had the wrong sign against the few, uncertain measurements in transition metals.", "the size of its mean force at 10 MA/cm², in r²SCAN, eV/µm": 0.36, "the highest energy over the start, with no current, eV": {"r²SCAN": 2.91, "PBEsol": 2.72, "RPBE": 2.5}, "rates": {"about": "The common logarithm of (kT/h) exp(−E/kT), per second, for this jump once the vacancy is there, with the highest energy as E. The prefactor is assumed, so it may be a power of ten or two off. In our tests, larger cells changed such barriers by up to 7%, or by up to about 2.5 powers of ten at 105 °C.", "105 °C": {"r²SCAN": -25.9, "PBEsol": -23.4, "RPBE": -20.4}, "400 °C": {"r²SCAN": -8.6, "PBEsol": -7.2, "RPBE": -5.6}}}, "along the path, in r²SCAN": {"the atom's progress along the jump at each image, Å": [0.03, 0.21, 0.41, 0.63, 0.89, 1.14, 1.35, 1.54, 1.73, 1.92, 2.14, 2.37, 2.62, 2.87, 3.12, 3.36, 3.58, 3.78, 3.98], "energy at each image, eV": [0.0, 0.26, 0.9, 1.73, 2.51, 2.9, 2.71, 2.15, 1.59, 1.38, 1.62, 2.19, 2.72, 2.9, 2.54, 1.79, 0.97, 0.29, 0.0], "K in each stretch between images, µΩ·cm": [-146, -217, -327, -475, -567, -432, -245, -309, -407, -401, -294, -284, -445, -561, -489, -347, -226, -146], "its nearest atoms in r²SCAN, Å": {"at the start": ["3 Al at 2.43", "1 Al at 2.44", "1 Al at 2.45", "1 Al at 2.48", "1 Al at 2.51", "1 Al at 2.54", "1 Ni at 2.69", "1 Ni at 2.71", "1 Ni at 2.74"], "at the top": ["1 Al at 2.23", "1 Al at 2.27", "1 Al at 2.30", "1 Al at 2.34"]}, "the whole defect's resistivity, µΩ·cm per at.%": {"by our script, with Ziman's formula, along the jump": {"at the start": 9.01, "at the middle image": 21.3}, "at the start, as a mean over directions": {"by that formula": 11.0, "by the program's own solver, in r²SCAN": 11.2}}}, "series": ["The electrons' wind on the host atoms in conductors for wiring"], "structures, in r²SCAN": {"crystal": {"primitive vectors, Å": [[4.0062, 0.0, 0.0], [-2.0031, 3.4695, 0.0], [0.0, 0.0, 4.866]], "atoms, Å": ["Al 0 0 0", "Al 0 2.313 3.1547", "Al 2.0031 1.1565 1.7113", "Ni 0 2.313 0.7111", "Ni 2.0031 1.1565 4.1549"], "supercell, in primitive vectors": [[0, 3, 0], [-3, -3, 0], [1, 2, 3]]}, "the jump's two sites, Å": [[0.0, 2.313, 0.7111], [2.0031, 5.7825, 0.7111]], "the atom and its nearest at the start, from its first site": ["Ni 0.017 0.021 0", "Al -0.001 -0.008 -2.425", "Al 2.003 1.208 -0.751", "Al -2.015 1.15 -0.713", "Al -0.003 -2.311 -0.704", "Al 0.001 -0.015 2.446", "Al -0.044 2.288 1.001", "Al 2.003 -1.153 0.997", "Al -2.001 -1.157 0.997", "Ni -0.021 2.301 -1.423", "Ni 2.004 -1.156 -1.422", "Ni -2 -1.158 -1.422", "Ni 3.988 0.021 0", "Ni -1.976 3.475 0", "Ni 2.002 -3.469 0.003", "Ni -4.006 0 -0.002", "Ni -2.013 -3.495 0", "Ni 0.01 2.319 3.429", "Ni 2.003 -1.156 3.444", "Ni -2.003 -1.157 3.443"], "the atom and its nearest at the top, from its first site": ["Ni 1.257 0.627 0.651", "Al 2.11 1.257 -1.312", "Al 2.167 -1.406 1.066", "Al -0.085 2.454 1.032", "Al -0.035 -0.033 2.485", "Ni 3.899 0.034 -0.012", "Ni 2.018 -1.139 -1.403", "Ni 0.006 2.31 -1.415", "Al 3.947 2.284 0.954", "Al -0.047 -0.033 -2.346", "Al 4.007 0.019 2.444", "Ni 2 -1.167 3.455", "Al 0.008 -2.26 -0.718", "Al 2.009 3.482 2.472", "Ni 0.004 2.323 3.445", "Al -1.965 1.131 -0.747", "Al 1.997 1.154 4.184", "Al -2.087 -1.208 1.004", "Ni 4.115 2.345 -1.481", "Ni 1.993 -3.495 -0.005", "Ni 3.986 2.32 3.421"]}, "run_times": ["r²SCAN relaxation of the perfect crystal (5 atoms): 13 s on 8 vCPUs (AMD EPYC).", "r²SCAN relaxations and nudged elastic band in the DFT code (134 atoms): 5,018 s on 16 vCPUs (AMD EPYC).", "r²SCAN single points along a jump, with their models in local orbitals, in the DFT code (134 atoms): 16,735 s on 32 vCPUs (Intel Xeon).", "PBEsol stresses of the perfect crystal, for its volume, in the DFT code (5 atoms): 15 s on 8 vCPUs (AMD EPYC).", "PBEsol single points along a jump, with their models in local orbitals, in the DFT code (134 atoms): 5,045 s on 32 vCPUs (AMD EPYC).", "RPBE stresses of the perfect crystal, for its volume, in the DFT code (5 atoms): 14 s on 8 vCPUs (AMD EPYC).", "RPBE single points along a jump, with their models in local orbitals, in the DFT code (134 atoms): 5,470 s on 32 vCPUs (AMD EPYC).", "LAK stresses of the perfect crystal, for its volume, in the DFT code (5 atoms): 19 s on 8 vCPUs (AMD EPYC).", "LAK single points along a jump, with their models in local orbitals, in the DFT code (134 atoms): 7,983 s on 32 vCPUs (Intel Xeon).", "r²SCAN residual resistivity in the DFT code (134 atoms): 446 s on 16 vCPUs (AMD EPYC)."]}